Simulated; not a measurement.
{"formula": "Sr2ZnIrO6", "space_group": "I4/m", "property": "band gap and magnetic moments under pressure", "method": {"name": "r²SCAN, from cells of slightly less and more volume with the shape and atoms relaxed, at 0 K", "program": "dft", "known_error": "In our tests of r²SCAN on nine mostly stiff crystals without moments, the gap's dE/d ln V was on average 1.0 eV from the measured one and its dE/dP 7 meV per GPa, though a soft crystal's error per GPa can be many times that, and those tests say nothing of a magnet's slopes."}, "notes": ["The slopes leave out spin–orbit coupling, which can change them.", "The remaining notes are on the crystal's structure and ground state.", "The magnetic orders were compared without spin–orbit coupling, which is strong on Ir, and can change which is lowest.", "r²SCAN can choose the wrong magnetic order, or give one to a crystal that really has none."], "caution": "Some of these results are doubtful; see the notes after them.", "values": {"gap_slope_with_pressure_meV_per_GPa": -5.7, "gap_slope_with_log_volume_eV": 0.85, "least_direct_gap_slope_with_log_volume_eV": 1.08, "log_moment_slope_with_log_volume": 0.12, "hydrostatic_bulk_modulus_GPa": 149}, "structure": {"cell": {"a": 5.543, "c": 8.038}, "sites": [["Sr", "4d", 0, 0.5, 0.25], ["Zn", "2a", 0, 0, 0], ["Ir", "2b", 0, 0, 0.5], ["O", "4e", 0, 0, 0.2597], ["O", "8h", 0.2147, 0.3015, 0]], "relaxed_in": "r²SCAN", "starting_structure": "a calculated one from the Open Quantum Materials Database"}, "ground_state": {"method": "r²SCAN", "program": "dft", "energy_above_hull_meV_per_atom": 0, "band_gap_eV": 0.61, "band_gap_with_spin_orbit_eV": 0.57, "magnetic_order": "antiferromagnetic"}, "notes_on_the_results": {"notes": ["With 2% less and more volume (steps of 0.02 in ln V), and the shape and atoms relaxed, in the same magnetic order, the pressure changes by +3.13 and −2.84 GPa, which is a bulk modulus of 149 GPa. Each 1% of volume changes a by 0.35% and c by 0.29%.", "The r²SCAN gap changes by −17 meV when squeezed and by +18 meV when stretched, so dE/d ln V is 0.85 eV and dE/dP is −5.7 meV per GPa.", "The least direct gap changes by −22 meV when squeezed and by +21 meV when stretched, so its dE/d ln V is 1.08 eV and its dE/dP is −7.3 meV per GPa.", "The integral of the spin density's size, which is 0.29 μB per atom, changes by −0.24% when squeezed and by +0.23% when stretched, so d ln m/d ln V is 0.12.", "A slope of under 1 eV in the volume is within the method's error, so even its sign is unsure.", "The remaining notes are on the crystal's structure and ground state.", "Without a U, the gap in r²SCAN of a compound with moments on an open d shell can be several times too narrow."]}, "run_times": {"this_property": ["r²SCAN relaxation in a fixed cell, 5 runs (20 atoms, 150 k-points, spin-polarised): from 11 s (1 step) to 21 s (3 steps) on 16 vCPUs (AMD EPYC), summing to 77 s.", "r²SCAN single point with band energies, 3 runs (20 atoms, 150 k-points, bands at 30 k-points, spin-polarised): 13 to 19 s each on 16 vCPUs (AMD EPYC), summing to 48 s.", "Together these used 33 vCPU-minutes."]}}